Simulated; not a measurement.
{"formula": "Sc5Ni2Pd", "space_group": "I4/mcm", "property": "electric field gradients and quadrupole couplings", "method": {"name": "r²SCAN", "program": "our DFT code", "known_error": "In our tests on 74 crystals, 83 quadrupole couplings of various elements lay typically 10% from the measured ones, and within 25% four times in five, though small ones can be far off."}, "notes": ["The gradients are for atoms at rest. Vzz is the tensor's principal value of largest size. A coupling is the size of eQVzz/h, for the isotope's tabulated quadrupole moment Q (Stone, IAEA, INDC(NDS)-0833, 2021). A site's number counts its element's sites in the structure's order.", "The gradient at Pd is what is left of large parts that cancel. In our repeats of gradients over 0.3 × 10²¹ V/m² that passed our other checks, our DFT code's and VASP's sizes differed by over a quarter at 3 of 36 sites of Pd and 12 of 55 of Pt.", "The gradient at Ni is less sure than the known error says. In our repeats of gradients over 0.3 × 10²¹ V/m² that passed our other checks, our DFT code's and VASP's sizes differed by over a quarter at 17 of 48 sites of Ni and 12 of 44 of Ir, against 4% of all others."], "caution": "Some of these results are doubtful; see the notes after them.", "values": {"sites": {"Sc1": {"Vzz_1e21_V_per_m2": 1.37, "asymmetry": 0.0, "Vzz_axis": "along c", "isotope": "45Sc", "quadrupole_coupling_size_MHz": 7.3, "highest_NQR_line_MHz": 1.57}, "Sc2": {"Vzz_1e21_V_per_m2": 0.6, "asymmetry": 0.96, "Vzz_axis": "at 33° to its shortest bond (to Ni)", "isotope": "45Sc", "quadrupole_coupling_size_MHz": 3.2, "highest_NQR_line_MHz": 0.618}, "Ni": {"Vzz_1e21_V_per_m2": -4.53, "asymmetry": 0.39, "isotope": "61Ni", "quadrupole_coupling_size_MHz": 17.7, "highest_NQR_line_MHz": 9.1}, "Pd": {"Vzz_1e21_V_per_m2": -1.28, "asymmetry": 0.0, "isotope": "105Pd", "quadrupole_coupling_size_MHz": 20.4, "highest_NQR_line_MHz": 6.12}}}, "structure": {"cell": {"a": 6.964, "c": 12.36}, "sites": [["Sc", "4c", 0, 0, 0], ["Sc", "16l", 0.1628, 0.6628, 0.1415], ["Ni", "8h", 0.3718, 0.8718, 0], ["Pd", "4a", 0, 0, 0.25]], "relaxed_in": "r²SCAN", "starting_structure": "a calculated one from the Alexandria database"}, "ground_state": {"method": "r²SCAN", "program": "our DFT code", "energy_above_hull_meV_per_atom": 24, "magnetic_order": "none"}, "notes_on_the_results": {"notes": ["At Ni and Pd, a coarser mesh of k-points may change the gradient by up to a quarter, or by 0.04 × 10²¹ V/m² where it is small.", "Where the asymmetry is near 1, Vzz's sign and axis say little."]}, "run_times": {"this_property": ["Our DFT code, r²SCAN single point with electric field gradients (16 atoms, 9×9×9 k-mesh): 19 s on 16 vCPUs (AMD EPYC).", "Our DFT code, r²SCAN single point with electric field gradients (16 atoms, 288 k-points): 41 s on 4 vCPUs (Intel Xeon).", "Together these used 7.8 vCPU-minutes."]}}